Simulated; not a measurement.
{"formula": "CdSnP2", "space_group": "I-42d", "property": "the elastic constants, and the bulk, shear and Young's moduli, in a hybrid", "method": {"name": "small strains in a hybrid, starting from the crystal as relaxed in B3LYP", "program": "dft", "run_in": "B3LYP", "as_run": ["The DFT code strained the relaxed crystal in B3LYP. Its stresses are corrected for a coarse k-mesh by runs of r²SCAN."], "in_general": "The crystal is strained slightly along each independent direction, in the hybrid that relaxed it and its own magnetic order. Each cell's atoms are relaxed on a coarse k-mesh, and r²SCAN's change of stress on a fine one corrects for that, except in a magnetic or correlated insulator, or where a strain nearly closes r²SCAN's gap. The moduli are Hill's means at 0 K. The DFT code relaxes the crystal and each strained cell's atoms, and gives the stresses. Our own scripts combine them and fit the constants."}, "notes": ["The DFT code strained the relaxed crystal in B3LYP. Its stresses are corrected for a coarse k-mesh by runs of r²SCAN."], "structure": {"cell": {"a": 6.022, "c": 11.783}, "sites": [["Cd", "4a", 0, 0, 0], ["Sn", "4b", 0, 0, 0.5], ["P", "8d", 0.2594, 0.25, 0.125]], "relaxed_in": "B3LYP", "starting_structure": "a calculated one from the Materials Project"}, "values": {"bulk_modulus_in_GPa": 57, "shear_modulus_in_GPa": 32, "Young's_modulus_in_GPa": 81}, "notes_on_the_results": {"notes": ["Elastic constants in GPa (atoms relaxed under strains of about 1%, x along a and y in the plane of a and b): C₁₁ = 86.0, C₁₂ = 41.8, C₁₃ = 43.0, C₃₃ = 84.4, C₄₄ = 42.8, C₆₆ = 41.4.", "A polycrystal, by Hill's mean: bulk modulus 56.9 GPa, shear modulus 32.2 GPa, Young's modulus 81.3 GPa, Poisson's ratio 0.26.", "Held at the hybrid's lattice and not its own, and with its atoms relaxed, r²SCAN gives a bulk modulus of 52.3 GPa and a shear modulus of 31.0 GPa."]}, "run_times": {"this_calculation": ["r²SCAN relaxation in a fixed cell for the elastic constants, 5 runs (8 atoms, 245 k-points): from 13 s (3 steps) to 41 s (4 steps) on 16 vCPUs, summing to 2.5 min.", "B3LYP relaxation in a fixed cell for the elastic constants, 4 runs (8 atoms, 75 k-points): from 51 s (1 step) to 2.8 min (3 steps) on 16 vCPUs (Intel Xeon), summing to 7.3 min.", "r²SCAN single point for the elastic constants, 8 runs (8 atoms): from 8 s (75 k-points) to 19 s (245 k-points) on 4 vCPUs (AMD EPYC), summing to 98 s.", "Together these used 2.7 vCPU-hours."]}}